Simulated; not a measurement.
{"formula": "NaLi2SiF8", "space_group": "P2/m", "property": "effective masses", "method": {"name": "r²SCAN without spin–orbit coupling or phonons, as the bare bands' conductivity masses, averaged over each edge's carriers at 300 K", "program": "The DFT code and BoltzTraP2 26.3.1"}, "notes": ["A carrier's mass is the harmonic mean over directions.", "The distance to the next band is the least at one k-point, among the states within 0.1 eV of the edge.", "A density-of-states mass is that of one band with both spins which would hold as many carriers.", "The moments are held in their order, which a real crystal may have lost at 300 K. Another order, even of nearly the same energy, can halve or double a heavy mass.", "Values are capped at 50 mₑ. A heavier mass is only rough, and the interpolation's noise can make it far too light.", "Coordinates of k are in the reciprocal axes of the conventional cell.", "The remaining notes are on the crystal's structure and ground state.", "Where the moments lie on non-metals, the gap in r²SCAN can be far narrower than a hybrid functional's.", "r²SCAN can choose the wrong magnetic order, or give one to a crystal that really has none."], "caution": "Some of these results are doubtful; see the notes after them.", "values": {"electron_mass_mₑ": 5.1, "electron_masses_by_direction_mₑ": {"at 11° from the normal to the bc plane": 2.0, "at 11° from c": 14, "along b": "over 50"}, "electron_density_of_states_mass_mₑ": 4.9, "effective_density_of_conduction_states_at_300_K_per_cm3": 2.7e+20, "conduction_bottom_at": "zone-boundary point k = (0.5, 0, 0)", "distance_to_the_next_conduction_band_of_its_spin_eV": "over 5", "distance_to_the_conduction_bottom_of_the_other_spin_eV": "over 5", "hole_mass_mₑ": 8.6, "hole_masses_by_direction_mₑ": {"at 15° from [10−1]": 4.6, "at 16° from [101]": 12, "along b": 22}, "hole_density_of_states_mass_mₑ": 6.4, "effective_density_of_valence_states_at_300_K_per_cm3": 4.1e+20, "valence_top_at": "Γ", "distance_to_the_next_valence_band_of_its_spin_eV": 0.22, "distance_to_the_valence_top_of_the_other_spin_eV": 0.04}, "structure": {"cell": {"a": 4.432, "b": 6.349, "c": 4.528, "beta": 90.06}, "sites": [["Na", "1a", 0, 0, 0], ["Li", "2l", 0.5, 0.281, 0.5], ["Si", "1b", 0, 0.5, 0], ["F", "2m", 0.3098, 0, 0.3988], ["F", "2n", 0.2536, 0.5, 0.2825], ["F", "4o", 0.2005, 0.3086, 0.8287]], "relaxed_in": "r²SCAN", "starting_structure": "a calculated one from the Alexandria database"}, "ground_state": {"method": "r²SCAN", "program": "dft", "energy_above_hull_meV_per_atom": 45, "magnetic_order": "ferromagnetic", "kind_of_order_is_decided_in_this_method": false}, "notes_on_the_results": {"notes": ["Electrons, whose edge lies at the zone-boundary point k = (0.5, 0, 0): 1.98 mₑ at 11° from the normal to the bc plane, 13.7 at 11° from c and 140 along b, with a harmonic mean of 5.12. Their density-of-states mass, that of one band with both spins which would hold as many carriers as all their valleys do, is 4.90 mₑ. At the edge's own wavevector, the next band of its spin lies 8.97 eV higher. Among the states within 0.1 eV of the edge, that vertical distance falls to about 7.97 eV. The other spin's edge lies about 6.90 eV higher.", "The gap of these bands, 1.86 eV, is well under HSE06's, 3.80, so their edges may be other states than the real ones, or have other shapes.", "The remaining notes are on the crystal's structure and ground state.", "The magnetic order is undecided, since the lowest states are too close to rank with confidence.", "The gap depends on the order: in r²SCAN and on the same k-points, another state, with opposed spins and no net moment, has a gap that is 0.07 eV wider."], "on_the_method": {"known_error": "We have no test on magnets or on bands as narrow as its electrons' and holes', whose masses depend strongly on the functional, and whose real carriers often hop as small polarons."}}, "run_times": {"this_property": ["r²SCAN single point with band energies, 5 runs (12 atoms, 288 k-points, spin-polarised): from 13 s (bands at 154 k-points) to 35 s (bands at 320 k-points) on 16 vCPUs (Intel Xeon), summing to 92 s.", "BoltzTraP2, band interpolation and Boltzmann transport (12 atoms, 8 bands, 533 irreducible k-points): 8 s on 4 vCPUs (AMD EPYC).", "Together these used 25 vCPU-minutes."]}}